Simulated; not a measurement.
{"formula": "C7H6ClNO2", "space_group": "P-1", "property": "band gap", "method": {"name": "HSE06, without phonons or spin–orbit coupling, but for the values that name the coupling", "program": "dft", "known_error": "In our tests on crystals of molecules or rare-gas atoms, HSE06's gap was 2 to 4.6 eV narrower than our G₀W₀'s and 3.8 narrower than one measured band gap, though 0.3 above one edge of absorption."}, "notes": ["HSE06's band edges were sought on its k-mesh, at points where the ground state's bands lie at or near their edges, and where its own levels pointed to a narrower gap. So a place that symmetry doesn't fix is usually taken from those bands, and is only rough.", "Coordinates of k are in the reciprocal axes of the conventional cell."], "values": {"band_gap_eV": 4.62, "gap_type": "direct", "valence_top_at": "near k = (0.03, −0.39, 0.5)", "conduction_bottom_at": "near k = (0.03, −0.39, 0.5)", "least_direct_gap_eV": 4.62, "band_gap_with_spin_orbit_eV": 4.62}, "structure": {"cell": {"a": 3.692, "b": 5.624, "c": 16.972, "alpha": 94.34, "beta": 96.28, "gamma": 101.7}, "sites": [["C", "2i", 0.0129, 0.5042, 0.2639], ["C", "2i", 0.1672, 0.4585, 0.1391], ["C", "2i", 0.1823, 0.8906, 0.3509], ["C", "2i", 0.1905, 0.7497, 0.2742], ["C", "2i", 0.348, 0.7017, 0.1415], ["C", "2i", 0.361, 0.8497, 0.2112], ["C", "2i", 0.3818, 0.267, 0.4294], ["H", "2i", 0.1275, 0.5785, 0.689], ["H", "2i", 0.0979, 0.2689, 0.4405], ["H", "2i", 0.4762, 0.7709, 0.0911], ["H", "2i", 0.5049, 1.0391, 0.2159], ["H", "2i", 0.5331, 0.4486, 0.421], ["H", "2i", 0.478, 0.8064, 0.5211], ["O", "2i", 0.012, 0.8083, 0.4037], ["O", "2i", 0.3802, 0.1194, 0.3558], ["N", "2i", -0.0016, 0.6407, 0.8026], ["Cl", "2i", 0.1569, 0.2625, 0.0543]], "relaxed_in": "r²SCAN+rVV10", "starting_structure": "a measured one from the Crystallography Open Database"}, "ground_state": {"method": "r²SCAN+rVV10", "program": "dft", "energy_above_hull_meV_per_atom": 297, "band_gap_eV": 3.79, "magnetic_order": "none"}, "notes_on_the_results": {"notes": ["The valence bands are as high at the zone-boundary point k = (0, 0.5, −0.5), to within 0.01 eV.", "Spin–orbit coupling doesn't change the gap in r²SCAN on this structure, and so is taken not to change HSE06's.", "The remaining notes are on the crystal's structure and ground state.", "Its volume ends 9% smaller than in the measured structure from which it began. The calculation leaves out thermal and zero-point expansion."]}, "run_times": {"this_property": ["HSE06 single point with band energies (34 atoms, 18 k-points, bands at 7 k-points): 21 s on 16 vCPUs (AMD EPYC).", "r²SCAN single point, 2 runs (34 atoms): 6 s (30 k-points) and 19 s (120 k-points) on 16 vCPUs (AMD EPYC).", "r²SCAN single point with band energies, 2 runs (34 atoms, 30 k-points): 9 s (bands at 25 k-points) and 18 s (bands at 103 k-points) on 16 vCPUs (AMD EPYC).", "r²SCAN+SOC single point with band energies (34 atoms, 30 k-points, with a search for the band edges over many further k-points): 20 s on 16 vCPUs (AMD EPYC).", "Together these used 25 vCPU-minutes.", "Of these, the runs added for a study of the band edges with spin–orbit coupling (methods run: r²SCAN, r²SCAN+SOC) used 19 vCPU-minutes.", "A calculation may also rest on runs that weren't added for it."]}}